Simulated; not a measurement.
{"formula": "MgSeO3", "space_group": "Pnma", "property": "point defect", "of": {"defect": "C on O's site", "site": ["O", "8d", 0.1825, 0.0787, 0.3619]}, "method": {"name": "DD-RSH-CAM supercell at one k-point, with the atoms held where r²SCAN left them after a search in PBEsol, and corrected for its size", "program": "VASP 6.6.1, with our DFT code for the band gap and the permittivities, and pydefect 0.10.1 for the correction", "known_error": "Four deep acceptors' levels were 0.4 to 1.2 eV deeper than measured."}, "notes": ["In our tests on nine oxides of Zn, Cd or main-group metals, DD-RSH-CAM's gap was always wider than the measured one, by 0.7 eV on average. So this gap may be too wide, and levels may lie nearer one edge or both than is given.", "The remaining notes are on the crystal's structure and ground state.", "A real form can lie above another if it is made at high pressure or temperature. DFT can also misrank two forms, as r²SCAN puts rutile above anatase, and hcp Co above bcc.", "The gap in r²SCAN is typically 20 to 30% too narrow, by our tests."], "caution": "Some of these results are doubtful; see the notes after them.", "values": {"host_band_gap_eV": 7.1, "stable_charges": null, "transition_levels": [{"charges": "+4/+2", "above_valence_band_eV": 2.51, "below_conduction_band_eV": 4.59}, {"charges": "+2/+1", "above_valence_band_eV": 2.74, "below_conduction_band_eV": 4.36}, {"charges": "+1/-1", "above_valence_band_eV": null, "below_conduction_band_eV": null}, {"charges": "-1/-2", "above_valence_band_eV": 3.98, "below_conduction_band_eV": 3.12}]}, "structure": {"cell": {"a": 5.933, "b": 7.663, "c": 5.004}, "sites": [["Mg", "4a", 0, 0, 0], ["Se", "4c", 0.0224, 0.25, 0.4819], ["O", "4c", 0.0691, 0.25, 0.8208], ["O", "8d", 0.1825, 0.0787, 0.3619]], "relaxed_in": "r²SCAN", "starting_structure": "a calculated one from the Materials Project"}, "ground_state": {"method": "r²SCAN", "program": "our DFT code", "energy_above_hull_meV_per_atom": 37, "magnetic_order": "none"}, "notes_on_the_results": {"notes": ["Charges from +4 to −2 were calculated, in a supercell of 80 atoms whose images lie 10.0 Å apart. There, at one mean-value k-point, away from Γ, VASP relaxed 24 defect structures with PBEsol, and then, with r²SCAN, the best at each charge that the defect held. A relaxation stops, often at its first step in the second functional, once it is predicted to gain under 4 meV more in the first or 8 meV in the second, and that gain is counted. One that runs out of steps may have up to 50 meV left. The size correction (after Kumagai and Oba) uses a static permittivity of 7.2 to 10.6 by axis. Of two sites it is on the one that is lowest at a charge of −2, by 0.87 eV in PBEsol. Its other charges were started only there, and on another site its levels may differ.", "VASP then ran DD-RSH-CAM on eight of the defect's structures and on the perfect cell, with the atoms held. Those are the states that were stable in r²SCAN or might become so, and the hybrid hasn't tested any other charge. The valence-band top is the perfect cell's highest level, moved by r²SCAN's step from its k-point to the true top, and the gap of 7.1 eV is DD-RSH-CAM's by our DFT code. DD-RSH-CAM's share of exact exchange falls from 100% at short range to 28% at long range, which is the inverse of the crystal's electronic permittivity, and is half way between at 0.3 Å.", "The study in r²SCAN has these doubts. The closed shell at a charge of 0 came out unstable beside a stable open one, from whose structure it wasn't started. So a lower form or spin of it may have been missed, and its energy and levels aren't settled. That charge may be the lowest in mid-gap, so the energy there isn't settled. The hybrid ran only on its structures, so a level beside a charge of 0 isn't settled here either.", "As the Fermi level rises through the gap, the defect's charge seems to go from +4 to +2, then +1, then −1, then −2. (+4/+2) lies 2.51 eV above the valence-band top and 4.59 eV below the conduction-band bottom. It takes more than one electron at once (negative U), and there the charge +3 lies 0.32 eV higher. (+2/+1) lies 2.74 eV above the valence-band top and 4.36 eV below the conduction-band bottom. (+1/−1) isn't settled, and came out 3.51 eV above the valence-band top and 3.59 eV below the conduction-band bottom. It takes more than one electron at once, but there the charge 0 lies 0.04 eV higher, so near that a negative U isn't shown. (−1/−2) lies 3.98 eV above the valence-band top and 3.12 eV below the conduction-band bottom.", "Counting from the valence-band top, the study from r²SCAN's energies, in HSE06's gap of 5.6 eV, has (+4/+2) at 1.52 eV; (+2/+1) at 1.85 eV; (+1/−1) at 2.49 eV; (−1/−2) at 2.89 eV. That puts (+4/+2) 4.09 eV, (+2/+1) 3.77 eV, (+1/−1) 3.12 eV and (−1/−2) 2.73 eV below HSE06's conduction-band bottom. Not all of that study's levels are settled.", "At a charge of −2, it has 2 Se at 1.83 to 1.89 Å and 2 Mg at 2.20 to 2.27 Å, where O had 1 Se at 1.73 Å and 2 Mg at 2.09 to 2.19 Å, and one Se atom has moved 0.8 Å towards the defect's site. At a charge of −1, with one unpaired electron and 61% of the atoms' spin on one C, it has 1 Se at 1.79 Å and 2 Mg at 2.14 to 2.21 Å, where O had 1 Se at 1.73 Å and 2 Mg at 2.09 to 2.19 Å. At a charge of +1, with one unpaired electron and 62% of the atoms' spin on one C, it has 1 O at 1.42 Å, 1 Se at 1.91 Å and 1 Mg at 2.31 Å, where O had 1 Se at 1.73 Å and 2 Mg at 2.09 to 2.19 Å (of which 1 Mg is now 2.51 Å away), and lies 0.7 Å off the site, and one O atom has moved 0.8 Å towards the defect's site. At a charge of +2, it has 1 O at 1.26 Å and 1 Mg at 2.21 Å, where O had 1 Se at 1.73 Å and 2 Mg at 2.09 to 2.19 Å (of which 1 Mg is now 3.22 Å away and 1 Se is now 2.00 Å away), and lies 1.1 Å off the site, and one O atom has moved 0.7 Å towards the defect's site. At a charge of +4, it has 2 O at 1.25 to 1.29 Å, where O had 1 Se at 1.73 Å and 2 Mg at 2.09 to 2.19 Å (of which 2 Mg are now 2.64 to 3.97 Å away and 1 Se is now 2.02 Å away), and lies 1.8 Å off the site, and 2 Se atoms have moved 0.7 to 0.8 Å off their sites.", "At a charge of +4, DD-RSH-CAM leaves a force of 3.1 eV/Å, net of any in the perfect cell, on an atom, so that state might gain up to some tenths of an eV by relaxing.", "No charge more positive than +4 was calculated, though it may reach one, so a level may be missing. Only the nearest neighbours are listed, so longer bonds may be left out.", "The remaining notes are on the crystal's structure and ground state.", "The crystal lies 37 meV per atom above another structure of this formula, one built by analogy with a form of NiSeO₃, in space group C2/c."]}, "run_times": {"this_property": ["Our DFT code, r²SCAN DFPT permittivity and Born charges with their ground state (20 atoms, 54 k-points, further k-points of its own for the field's response): 9 s on 16 vCPUs (AMD EPYC).", "Our DFT code, RPA@r²SCAN dielectric matrix at one q-point with its ground state (20 atoms, 2 k-points, 949 empty bands, 150 eV screening cutoff): 21 s on 16 vCPUs (AMD EPYC).", "Our DFT code, DD-RSH-CAM single point (20 atoms, 24 k-points): 40 s on 16 vCPUs (AMD EPYC).", "Our DFT code, DD-RSH-CAM's screened stand-in single point with band energies (20 atoms, 24 k-points, bands at 2 k-points): 55 s on 16 vCPUs (AMD EPYC).", "Our DFT code, r²SCAN single point (20 atoms, 54 k-points): 10 s on 4 vCPUs (AMD EPYC).", "Our DFT code, HSE06 single point with band energies (20 atoms, 24 k-points, bands at 2 k-points): 53 s on 16 vCPUs (AMD EPYC).", "Our DFT code, r²SCAN single point with band energies (20 atoms, 96 k-points, bands at 4 k-points): 14 s on 4 vCPUs (AMD EPYC).", "Our DFT code, r²SCAN DFPT Γ-point phonons, permittivity and Born charges with their ground state (20 atoms, 54 k-points, further k-points of its own for the field's response): 34 s on 16 vCPUs (AMD EPYC).", "pydefect, finite-size charge corrections, 39 runs: 2 to 4 s each on 4 vCPUs, summing to 1.7 min.", "Its runs, timed or not, include those on the perfect crystal, and the semilocal search for the defect's structures."]}}